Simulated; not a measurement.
{"formula": "SrNi3(CO3)4", "space_group": "R32", "property": "piezoelectric response", "method": {"name": "r²SCAN+U (U = 2.4 eV on Ni), from the Berry phases and stresses of strained cells, the Born charges and the vibrations at Γ, at 0 K, with those charges from Berry phases, and with the electronic permittivity in HSE06, in its magnetic order and averaged over that order's domains", "program": "dft", "known_error": "In our tests of r²SCAN on three crystals like wurtzite, d₃₃ was 2 to 20% from the measured one, and a soft crystal's coefficients, or those whose electrons' and atoms' parts largely cancel, can be much further off; none of those tests was on a magnet."}, "notes": ["Perturbation theory here doesn't take r²SCAN with spin, so the electronic permittivity, on which k² and g rest in part, is HSE06's. In our tests HSE06's electronic permittivity was 5% below the measured one in MnO, and 7 to 25% below PBEsol+U's in four oxides.", "The coefficients are the independent ones of one structural domain, in Voigt's notation, with x along a and y in the plane of a and b. e is for a held strain, and d for a free crystal. Both change sign in the inverted crystal.", "The remaining notes are on the crystal's structure and ground state.", "In our tests on oxides of divalent Mn or Ni, the gap in r²SCAN with a U was mostly too narrow, by up to 1.8 eV.", "r²SCAN+U can choose the wrong magnetic order, or give one to a crystal that really has none."], "caution": "The crystal's structure or ground state is in some doubt; see the notes after the results.", "values": {"largest_longitudinal_e_C_per_m2": 0.48, "largest_longitudinal_d_pC_per_N": 7.7, "largest_shear_d_pC_per_N": 18.2, "size_of_hydrostatic_d_pC_per_N": 0.0, "largest_longitudinal_g_mV_m_per_N": 96.0, "largest_thickness_coupling_k2_percent": 1.4, "largest_shear_thickness_coupling_k2_percent": 7.2, "largest_clamped_film_e31f_C_per_m2": 0.84, "largest_harvesting_figure_GPa": 9.9, "e_C_per_m2": {"e11": 0.48, "e14": -0.21}, "d_pC_per_N": {"d11": 7.7, "d14": -14.2}, "elastic_constants_GPa": {"C11": 231, "C12": 127, "C13": 80.9, "C33": 136, "C44": 39.1, "C14": 22.8}}, "structure": {"cell": {"a": 9.537, "c": 7.835}, "sites": [["Sr", "3a", 0, 0, 0], ["Ni", "9d", 0.5462, 0, 0], ["C", "3b", 0, 0, 0.5], ["C", "9e", 0.4515, 0, 0.5], ["O", "9e", 0.588, 0, 0.5], ["O", "9e", 0.8648, 0, 0.5], ["O", "18f", 0.0123, 0.2118, 0.1899]], "relaxed_in": "r²SCAN+U (U = 2.4 eV on Ni)", "starting_structure": "a calculated one from the Alexandria database"}, "ground_state": {"method": "r²SCAN+U", "program": "dft", "energy_above_hull_meV_per_atom": 37, "magnetic_order": "ferrimagnetic", "kind_of_order_is_decided_in_this_method": false}, "notes_on_the_results": {"notes": ["The longitudinal e is largest in size along a, at +0.48 C/m². Of that, −0.24 comes from the electrons with the atoms held, and +0.72 from the atoms' shifts, to which the vibration at 85 cm⁻¹ (51% Sr, 32% O and 15% Ni, by kinetic energy) gives +0.39.", "A plate's most nearly longitudinal thickness vibration has a coupling k² of up to 1.4%, with the plate's normal along a. Along it, the stiffness against stretching is 231 GPa. A shear thickness vibration's k² is up to 7.2%, with the normal along (x, y, z) = (0.00, −0.97, 0.25). Its motion is along (x, y, z) = (1.00, 0.00, 0.00), with an e of 0.50 C/m² in size and a stiffness at zero field of 40.1 GPa.", "In a film that its substrate holds in the plane, the transverse coefficient e₃₁,f, which is the charge on its faces for a stretch in the plane, is up to 0.84 C/m² in size, with the film's normal along a. With that normal, e₃₁,f is −0.84 C/m² for a stretch along (x, y, z) = (0.00, 0.94, 0.35), against −0.07 for one across that. Of the −0.84, +0.38 comes from the electrons with the atoms held, and −1.22 from the atoms' shifts, to which the vibration at 85 cm⁻¹ (51% Sr, 32% O and 15% Ni, by kinetic energy) gives −0.68. The harvesting figure e₃₁,f²/ε is up to 9.9 GPa, with the normal along a.", "In size, the largest longitudinal d is 7.7 pC/N, along a. The largest voltage coefficient g of a plate with electrodes on its faces, which is d over the free crystal's permittivity, both along its normal, is 96.0 mV m/N, along a. The largest shear coefficient of any cut is 18.2 pC/N in size, with the field along (x, y, z) = (0.00, −0.93, 0.36), and the shear in a plane that contains the field. The crystal isn't polar, so an equal pressure on all sides gives no polarisation.", "For comparison, the crystal was relaxed again and calculated wholly in PBEsol, with a U of 6.2 eV on Ni. Its volume there is 0.3% smaller. Its gap on the k-mesh is then 3.35 eV. That gives a largest longitudinal e of 0.48 C/m² and d of 8.2 pC/N. That relaxation, and any run in PBEsol with phonons or Berry phases, count in this record's times, but not in its values.", "The remaining notes are on the crystal's structure and ground state.", "The magnetic order is undecided, since the lowest states are too close to rank with confidence.", "The gap depends on the order: in r²SCAN+U and on the same k-points, another state, with opposed spins and no net moment, has a gap that is 0.06 eV wider."]}, "run_times": {"this_property": ["r²SCAN+U finite-difference Γ-point phonons with their ground state (20 atoms, 54 k-points, spin-polarised): 6.2 min on 16 vCPUs (AMD EPYC).", "r²SCAN+U single point with Berry-phase polarisation, 6 runs (20 atoms, 4×4×4 k-mesh, spin-polarised): 49 s to 1.7 min each on 4 vCPUs (Intel Xeon), summing to 6.3 min.", "r²SCAN+U single point with Berry-phase polarisation, 64 runs (20 atoms, 4×4×4 k-mesh, spin-polarised): 14 to 36 s each on 16 vCPUs, summing to 25 min.", "HSE06 single point (20 atoms, 3×3×3 k-mesh, spin-polarised): 64 s on 16 vCPUs (Intel Xeon).", "HSE06 DFPT permittivity and Born charges with their ground state (20 atoms, 3×3×3 k-mesh, further k-points of its own for the field's response, spin-polarised): 5.7 min on 32 vCPUs (Intel Xeon).", "PBEsol+U single point (20 atoms, 54 k-points, spin-polarised): 29 s on 4 vCPUs (Intel Xeon).", "PBEsol+U single point (20 atoms, 200 k-points, spin-polarised): 20 s on 16 vCPUs (AMD EPYC).", "PBEsol+U relaxation (20 atoms, 54 k-points, spin-polarised, 6 steps): 18 s on 16 vCPUs (AMD EPYC).", "PBEsol+U single point with band energies, 3 runs (20 atoms, 200 k-points, spin-polarised): from 21 s (bands at 11 k-points) to 28 s (bands at 43 k-points) on 16 vCPUs (AMD EPYC), summing to 73 s.", "PBEsol+U DFPT Γ-point phonons, permittivity and Born charges with their ground state (20 atoms, 48 k-points, further k-points of its own for the field's response, spin-polarised): 3.2 min on 16 vCPUs (Intel Xeon).", "PBEsol+U single point with Berry-phase polarisation, 6 runs (20 atoms, 4×4×4 k-mesh, spin-polarised): 30 to 58 s each on 4 vCPUs (Intel Xeon), summing to 3.8 min.", "PBEsol+U single point with Berry-phase polarisation, 3 runs (20 atoms, 4×4×4 k-mesh, spin-polarised): 10 to 14 s each on 16 vCPUs, summing to 34 s.", "Together these used 14 vCPU-hours."]}}